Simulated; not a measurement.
{"formula": "K2CuBr5", "space_group": "I4mm", "property": "spin–orbit splittings at the band edges", "method": {"name": "r²SCAN with spin–orbit coupling", "program": "dft", "known_error": "In our tests on 11 semiconductors with no atom heavier than tellurium, r²SCAN's split-off energies were typically 5% under the measured ones (in Carrier and Wei, arXiv:cond-mat/0403409), while its gaps are usually too narrow, and its spin splittings have had only one test against measurement (Sakano et al., arXiv:1205.3005)."}, "notes": ["The bands, and so the gap, were made self-consistent with spin–orbit coupling, with no atom moved.", "Coordinates of k are in the reciprocal axes of the conventional cell."], "caution": "The crystal's structure or ground state is in some doubt; see the notes after the results.", "structure": {"cell": {"a": 7.541, "c": 8.609}, "sites": [["K", "4b", 0, 0.5, 0], ["Cu", "2a", 0, 0, 0.2164], ["Br", "2a", 0, 0, 0.9092], ["Br", "8c", 0.2215, 0.2215, 0.253]], "relaxed_in": "r²SCAN+rVV10", "starting_structure": "a calculated one from the Alexandria database"}, "values": {"r²SCAN_gap_without_the_coupling_eV": 0.41, "r²SCAN_gap_with_the_coupling_eV": 0.4, "valence_top_at": "near k = (0.23, 0.17, 0)", "conduction_bottom_at": "zone-boundary point k = (0, 0, 1)", "valence_spin_splitting_meV": 65, "conduction_spin_splitting_meV": 0, "conduction_spin_splitting_coefficient_α_eV_Å": "under 0.05"}, "ground_state": {"method": "r²SCAN+rVV10", "program": "dft", "energy_above_hull_meV_per_atom": 42, "magnetic_order": "none"}, "notes_on_the_results": {"notes": ["Without the coupling, neither edge is a threefold level that lies clear of the other bands, so no split-off energy is given.", "Spins at the valence edge: the band's two branches lie 65 meV apart. The edge is a valley away from the k-points at which time reversal makes them meet, so it has no linear coefficient. Of such points the band comes nearest to the edge at the zone-boundary point k = (0.5, 0, 0.5), 12 meV lower, near which its branches part by 2αk, with α of 0.19 eV Å roughly across [1 0 0] and next to nothing along it.", "Spins at the conduction edge: the band's two branches lie within 1 meV of each other. Near the zone-boundary point k = (0, 0, 1) they have no splitting that is linear in k, or one with a coefficient under 0.05 eV Å. The fit gives about 0.042, which is too small to be resolved here.", "The remaining notes are on the crystal's structure and ground state.", "In r²SCAN+rVV10, a gap as narrow as this crystal's is often half the real one, or less."]}, "run_times": {"this_property": ["r²SCAN single point, 2 runs (8 atoms): 7 s (45 k-points) and 14 s (192 k-points) on 4 vCPUs.", "r²SCAN single point with band energies, 2 runs (8 atoms, 5×5×5 k-mesh): 10 s (bands at 12 k-points) and 18 s (bands at 60 k-points) on 4 vCPUs (AMD EPYC).", "r²SCAN+SOC single point with band energies (8 atoms, 4×4×4 k-mesh, with a search for the band edges over many further k-points): 15 s on 16 vCPUs (AMD EPYC).", "Together these used 7.3 vCPU-minutes."]}}